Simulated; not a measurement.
{"formula": "Pt9AgSn2", "space_group": "P4/mmm", "property": "optical response and colour of a metal", "method": {"name": "r²SCAN", "program": "dft", "known_error": "In our tests on 21 metals, its reflectance near 633 nm missed the measured one by 4 percentage points in the median, but by 19 to 28 in copper, TiN and AuAl₂, and in an earlier test by 38 in VN."}, "notes": ["The spectrum is that of independent particles, without local fields or spin–orbit coupling. The free electrons' damping isn't calculated, but taken as 0.1 eV. The transitions between bands are smeared by 0.1 eV, and their lifetimes, which would smooth peaks and dips, are left out.", "A reflectance is a flat surface's at normal incidence, and the colour is that of its mirror reflection in daylight. They and ε are means over polarisations. The film is free-standing and has that mean ε, and the sunlight is AM1.5G. The sphere is far smaller than the wavelength, and a value for a range is a mean over photon energy.", "The lowest plasmon is taken as the first energy at which ε₁ rises through zero with an ε₂ under 2, or under 5 if that zero is sharp. The strongest peak of energy loss can lie far higher. Over 8 eV ε₁ often grazes zero, so the plasmon can be many eV wide, and another zero could have counted. Its energy hasn't been tested against measurement."], "structure": {"cell": {"a": 4.002, "c": 12.048}, "sites": [["Pt", "1a", 0, 0, 0], ["Pt", "2e", 0, 0.5, 0.5], ["Pt", "2g", 0, 0, 0.3346], ["Pt", "4i", 0, 0.5, 0.1656], ["Ag", "1c", 0.5, 0.5, 0], ["Sn", "2h", 0.5, 0.5, 0.3274]], "relaxed_in": "r²SCAN", "starting_structure": "a calculated one from the Alexandria database"}, "values": {"unscreened_plasma_energy_of_free_electrons_eV": 3.99, "least_unscreened_plasma_energy_over_polarisations_eV": 3.15, "polarisation_of_plasmon_and_onset": "across c", "lowest_plasmon_eV": 23.09, "interband_onset_eV": null, "reflectance_percent": {"450 nm": 57, "550 nm": 66, "633 nm": 67, "650 nm": 67}, "permittivity_at_633_nm": {"ε1": -8.5, "ε2": 36}, "interband_ε2": {"0.5 eV": 46, "0.75 eV": 46, "1 eV": 32, "1.25 eV": 31, "1.5 eV": 46, "2 eV": 35, "3 eV": 16, "5 eV": 6.2}, "plasmonic_quality_−ε1/ε2_at_633_nm": 0.23, "colour_CIELAB": {"L*": 85, "a*": -2, "b*": 7, "C*": 7}, "sunlight_absorbed_by_an_opaque_piece_percent": 37, "daylight_through_a_10_nm_film_percent": 15, "width_of_hyperbolic_range_eV": 0.0, "absorption_of_a_small_sphere_in_water_um2_per_um3": {"400 to 700 nm": 12, "700 to 1350 nm": 3.3}, "mean_interband_ε2_from_800_to_2500_nm": 39}, "ground_state": {"method": "r²SCAN", "program": "dft", "energy_above_hull_meV_per_atom": 31, "magnetic_order": "none"}, "notes_on_the_results": {"notes": ["The free electrons' plasma energy is 3.99 eV (4.3 across c and 3.2 along c). The plasmon is given for light polarised across c, where the crystal conducts best. That polarisation's ε₁ first rises through zero at 1.05 eV, but with an ε₂ of 31 that is too damped to count as a plasmon. The lowest zero that is sharp, or has little loss, is the plasmon at 23.09 eV.", "Up to 8 eV, the mean ε₂ of the transitions between bands has a local peak of 49 at 1.6 eV. For light polarised across c, the ε₂ of the transitions between bands is already over 1 at 0.3 eV, the lowest energy that is looked at, so no onset is given. A clear window, in which it stays under 1 just above the plasmon, is looked for only where the plasmon lies under 5 eV.", "At 633 nm, depending on the polarisation, it reflects 66% across c and 69% along c, a contrast of 4 points by the unrounded values.", "The absorption of a small sphere of it in water has no strong, clear peak between 0.5 and 5 eV, but rises to 73 μm² per μm³ by 5 eV. The sphere's plasmon needs ε₁ near −3.5 and a small ε₂.", "From 0.55 eV to 1.05 eV, ε₁ is negative for one polarisation and positive for another, and that is the widest of several such stretches. But to count as hyperbolic it has to be larger in size than ε₂ in both, and no such range is 0.05 eV wide. Within that stretch it comes nearest at 0.92 eV, where ε is −6.5 + 38i across c and 6.3 + 38i along c."]}, "run_times": {"this_property": ["r²SCAN single point with independent-particle optics (12 atoms, 324 k-points, 162-point k-mesh for the optics, 210 bands, k·p interpolation between the k-points): 2.8 min on 4 vCPUs (Intel Xeon)."]}}